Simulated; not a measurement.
{"formula": "MgAgAs", "space_group": "F-43m", "property": "Bader charges", "method": {"name": "r²SCAN, with Bader's analysis of the density", "program": "our DFT code", "known_error": "In our tests on over 100 crystals, our DFT code's and VASP's mean charges of an element differed by 0.01 e in the median, and by about 0.3 e at most, in perchlorates, where our DFT code's match a calculation with all the electrons."}, "notes": ["A Bader charge is not an oxidation state: in a salt it's usually smaller, and in an alloy it also counts how the atoms share the space.", "Our own script averages the atoms' charges, and gives any maximum of the density on a bond between two like atoms of a non-metal or metalloid to those atoms.", "Electrons between the atoms, as in an electride, count as an atom's unless the density has a maximum there."], "caution": "The crystal's structure or ground state is in some doubt; see the notes after the results.", "structure": {"cell": {"a": 6.285}, "sites": [["Mg", "4a", 0, 0, 0], ["Ag", "4b", 0.5, 0.5, 0.5], ["As", "4c", 0.25, 0.25, 0.25]], "relaxed_in": "r²SCAN", "starting_structure": "a calculated one from the Alexandria database"}, "values": {"mean_charges_e": {"Mg": 1.63, "Ag": -0.09, "As": -1.54}, "mean_basin_volumes_Å3": {"Mg": 6.7, "Ag": 23.6, "As": 31.7}}, "ground_state": {"method": "r²SCAN", "program": "our DFT code", "energy_above_hull_meV_per_atom": 57, "magnetic_order": "none"}, "notes_on_the_results": {"notes": ["The remaining notes are on the crystal's structure and ground state.", "The ground state's bands, in r²SCAN, touch or overlap only slightly, and that functional can close a real gap."]}, "run_times": {"this_property": ["Our DFT code, r²SCAN single point with Bader charges (3 atoms, 15×15×15 k-mesh): 11 s on 4 vCPUs (AMD EPYC)."]}}